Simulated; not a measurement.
{"formula": "Au3SnBi", "space_group": "P2_1/c", "property": "relaxed structure and formation energy", "method": {"name": "r²SCAN", "program": "dft", "known_error": "On compounds other than oxides and halides in our tests, it missed measured formation enthalpies by 0.06 eV per atom and volumes by 1.6% on average. Its competing phases and elements may have used any of our builds. Put on one zero, their energies agreed within 0.13 meV per atom in nine of ten, but about one magnetic run in fifty ended in another state."}, "notes": ["A learned potential took the relaxation's first steps, and DFT finished it. No distortion of lower symmetry was looked for, except any that an order of spins or orbitals brings, so the crystal may be unstable against one.", "The hull is built from a list of measured and predicted phases of these elements, in the same method. Most of those were relaxed by a learned potential and then loosely by DFT, which in a few left the potential's cell as it was.", "In our tests the cohesive energies of 22 transition metals missed by 0.4 eV per atom on average, and a compound carries its elements' errors in proportion.", "Without spin–orbit coupling, which lowers free atoms of Tl, Pb, Bi and Po, the cohesive energy is too high.", "The states at the Fermi level are averaged over about 0.1 eV.", "A label such as Au1 counts that element's sites, in the structure's order.", "The formation energy is relative to fcc Au, grey Sn and rhombohedral Bi.", "Our list of phases has no other structure of this formula, so none was compared.", "r²SCAN puts grey tin, the reference for Sn, about 0.1 eV per atom too far below white tin, the metal (against the real difference in Mehl et al., arXiv:2010.07168). So a metal's formation energy can be about 0.1 eV too high for each Sn atom, as our fit to measured intermetallics also finds, with a wide scatter. That changes its energy above the hull only where elemental Sn is a competing phase."], "values": {"formation_energy_eV_per_atom": -0.002, "energy_above_hull_meV_per_atom": 58, "cohesive_energy_eV_per_atom": 3.16, "band_gap_eV": 0.0, "states_at_fermi_level_per_eV_per_atom": 0.37, "unenhanced_sommerfeld_coefficient_mJ_per_K2_per_mol_of_atoms": 0.88, "density_g_per_cm3": 13.28, "volume_Å3_per_atom": 22.98, "magnetic_order": "none", "formation_energy_with_spin_orbit_eV_per_atom": 0.024, "band_gap_with_spin_orbit_eV": 0.0, "states_at_fermi_level_with_spin_orbit_per_eV_per_atom": 0.38, "dimensions_of_bonding": 3, "is_polar": false, "nearest_neighbours_Å": {"Au–Sn": 2.73, "Au–Au": 2.83, "Au–Bi": 2.94}, "neighbours": {"Au1": "4 Au at 2.83 to 2.92 Å, 4 Bi at 2.94 to 3.19 Å and 1 Sn at 3.43 Å", "Au2": "2 Sn at 2.73 and 3.32 Å, 4 Au at 2.83 to 2.98 Å and 3 Bi (1 at 3.04, 1 at 3.08 and 1 at 3.22 Å)", "Au3": "3 Sn (1 at 2.73, 1 at 2.76 and 1 at 2.77 Å), 3 Au (1 at 2.87, 1 at 2.88 and 1 at 2.98 Å) and 2 Bi at 3.13 and 3.16 Å", "Sn": "6 Au (4 at 2.73 to 2.77 and 2 at 3.32 to 3.43 Å)", "Bi": "9 Au at 2.94 to 3.22 Å"}, "shortest_distances_of_other_pairs_Å": {"Sn–Sn": 3.48, "Bi–Bi": 3.66, "Sn–Bi": 3.98}, "lowest_mixture_of_other_formulas": [{"formula": "Au2SnBi", "space_group": "Pmmn", "share_of_atoms": 0.8, "formation_energy_eV_per_atom": -0.075, "structure_is_from": "Alexandria"}, {"formula": "Au", "share_of_atoms": 0.2}], "energy_above_that_mixture_meV_per_atom": 58}, "structure": {"cell": {"a": 9.572, "b": 6.529, "c": 7.725, "beta": 107.84}, "sites": [["Au", "4e", 0.1062, 0.1673, 0.0508], ["Au", "4e", 0.2316, 0.0053, 0.4048], ["Au", "4e", 0.3413, 0.6252, 0.6156], ["Sn", "4e", 0.4641, 0.2549, 0.5643], ["Bi", "4e", 0.1158, 0.5934, 0.221]], "relaxed_in": "r²SCAN", "before_relaxation": {"source": "a calculated one from the Alexandria database", "space_group": "P2_1/c", "cell": {"a": 9.628, "b": 6.525, "c": 7.831, "beta": 106.03}, "sites": [["Au", "4e", 0.1108, 0.1639, 0.0517], ["Au", "4e", 0.2319, 0.0019, 0.4001], ["Au", "4e", 0.3421, 0.6353, 0.6059], ["Sn", "4e", 0.4599, 0.2492, 0.5789], ["Bi", "4e", 0.1067, 0.5934, 0.219]]}}, "notes_on_the_results": {"notes": ["The values with spin–orbit coupling rest on a further run, with no atom moved. All the others leave it out. In our tests on four compounds of Pb, formation energies lay 0.12 eV per atom below measured enthalpies on average without the coupling, and 0.03 below with it. The coupling's change in the states at the Fermi level is only rough, above all near a band's edge, since its tetrahedra aren't corrected for the bands' curvature.", "No lower state came from starting with parallel spins."]}, "run_times": {"relaxation_and_ground_state": ["The learned potential PET-MAD, first guess at the structure, which DFT may not use (20 atoms): 18 s on 4 vCPUs (AMD EPYC).", "r²SCAN single point (20 atoms, 24 k-points, spin-polarised): 67 s on 4 vCPUs (Intel Xeon).", "r²SCAN single point, 4 runs (20 atoms): from 13 s (72 k-points, light settings) to 32 s (72 k-points, spin-polarised, light settings) on 16 vCPUs (Intel Xeon), summing to 1.7 min.", "r²SCAN relaxation (20 atoms, 90 k-points, 10 steps): 84 s on 16 vCPUs (Intel Xeon).", "r²SCAN single point with band energies (20 atoms, 100 k-points, bands at 171 k-points): 66 s on 16 vCPUs (Intel Xeon).", "r²SCAN single point with density of states (20 atoms, 50 k-points, 400-point k-mesh for the density of states): 16 s on 16 vCPUs (AMD EPYC).", "r²SCAN+SOC single point with density of states (20 atoms, 50 k-points, 400-point k-mesh for the density of states): 2.5 min on 16 vCPUs (Intel Xeon).", "Together these used 1.9 vCPU-hours."]}}